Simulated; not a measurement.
{"formula": "LaCoPdSi2", "space_group": "I-4m2", "property": "electric field gradients and quadrupole couplings", "method": {"name": "r²SCAN", "program": "our DFT code", "known_error": "In our tests on 74 crystals, none a known magnet or with a U, 83 quadrupole couplings lay typically 10% from the measured ones, but small ones can be far off, and in four salts with nearly degenerate d orbitals Fe's Mössbauer splittings were mostly 1.6 to 3 times too large."}, "notes": ["The gradients are for atoms at rest. Vzz is the tensor's principal value of largest size. A coupling is the size of eQVzz/h, for the isotope's tabulated quadrupole moment Q (Stone, IAEA, INDC(NDS)-0833, 2021).", "The gradient at Pd is what is left of large parts that cancel. In our repeats of gradients over 0.3 × 10²¹ V/m² that passed our other checks, our DFT code's and VASP's sizes differed by over a quarter at 3 of 36 sites of Pd and 12 of 55 of Pt.", "The gradients are those of the magnetic state, whose order, uneven filling of the orbitals or slight distortion can give a site a gradient or an asymmetry that the structure's symmetry forbids. Where it makes a site's atoms differ, the largest is given. An NQR line leaves out the hyperfine field of that order, which would split it.", "The remaining notes are on the crystal's structure and ground state.", "r²SCAN puts the magnetic metals Cr, Fe and Co too low in energy beside many of their compounds, so one that has been made can seem unstable, most of all where that element is among its competing phases.", "r²SCAN can give a metal moments that are too large, or that the real one lacks, and can choose the wrong order."], "caution": "Some of these results are doubtful; see the notes after them.", "values": {"sites": {"La": {"Vzz_1e21_V_per_m2": -1.82, "asymmetry": 0.04, "isotope": "139La", "quadrupole_coupling_size_MHz": 9.07, "highest_NQR_line_MHz": 1.94}, "Co": {"Vzz_1e21_V_per_m2": -1.71, "asymmetry": 0.02, "Vzz_axis": "along c", "isotope": "59Co", "quadrupole_coupling_size_MHz": 17.4, "highest_NQR_line_MHz": 3.73}, "Pd": {"Vzz_1e21_V_per_m2": 0.09, "asymmetry": 0.24, "isotope": "105Pd", "quadrupole_coupling_size_MHz": 1.4, "highest_NQR_line_MHz": 0.416}, "Si": {"Vzz_1e21_V_per_m2": 2.52, "asymmetry": 0.06}}}, "structure": {"cell": {"a": 4.182, "c": 9.97}, "sites": [["La", "2a", 0, 0, 0], ["Co", "2c", 0, 0.5, 0.25], ["Pd", "2d", 0, 0.5, 0.75], ["Si", "4e", 0, 0, 0.3726]], "relaxed_in": "r²SCAN", "starting_structure": "a calculated one from the Open Quantum Materials Database"}, "ground_state": {"method": "r²SCAN", "program": "our DFT code", "energy_above_hull_meV_per_atom": 15, "magnetic_order": "antiferromagnetic", "kind_of_order_is_decided_in_this_method": false}, "notes_on_the_results": {"notes": ["By Löwdin's projections, Co's d orbitals hold 7.80 electrons, and dxy + dx²−y² − (dxz + dyz)/2 − dz² is −0.06, with z along the axis of Vzz. These counts move charge from anions to cations, so they compare only between sites with like neighbours, and to about 0.03 electron. A positive imbalance makes Vzz more positive, but uneven p orbitals, which aren't counted, often outweigh it.", "At La, Pd and Si, a coarser mesh of k-points may change the gradient by up to a quarter, or by 0.04 × 10²¹ V/m² where it is small.", "The remaining notes are on the crystal's structure and ground state.", "The magnetic order is undecided, since the lowest states are too close to rank with confidence."]}, "run_times": {"this_property": ["Our DFT code, r²SCAN single point with electric field gradients, 2 runs (10 atoms, spin-polarised): 97 s (11×11×11 k-mesh) and 2.6 min (2,352 k-points) on 16 vCPUs (AMD EPYC).", "Our DFT code, r²SCAN single point (10 atoms, 576 k-points, spin-polarised): 58 s on 16 vCPUs (AMD EPYC).", "Together these used 83 vCPU-minutes."]}}